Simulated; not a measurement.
{"property": "XPS core-level shifts at a defect", "host": "monoclinic HfO₂", "formula": "HfO2", "space_group": "P2_1/c", "defect": "Sr on a site of Hf next to an interstitial Cu", "symbol": "Sr_Hf–Cu_i(+1)", "charge": 1, "series": ["Core-level shifts of Sr in monoclinic HfO₂", "Core-level shifts of the host's atoms around a guest on a site of Hf next to an interstitial Cu in monoclinic HfO₂"], "method": "Every value is calculated by DFT, and not measured, in the plane-wave PAW program VASP 6.6.1. The cell has 144 sites, on a lattice from r²SCAN in our DFT code, with one mean-value k-point, a cutoff of 410 eV, a finer grid for the density than usual and the PAW files Cu, Hf_sv_GW, O and Sr_sv. The start is the lowest state of this charge in an earlier search of many sites, shapes and spins, in r²SCAN and HSE06. Its relaxation is in the meta-GGA r²SCAN, as a closed shell. That state's bonds, charges and core levels are used to choose at most three atoms, within 5.5 Å of the defect. On that structure, r²SCAN, the screened hybrid HSE06 and the GGA PBEsol give each one's binding energy as the difference of two total energies (ΔSCF), without and with a whole core hole. Its electron leaves the cell, the valence electrons relax, and the atoms and the other core electrons are held. The hole has no spin, and there is no spin–orbit coupling. Such an energy holds a constant of the PAW file, so only its shift is given, from a reference in the same supercell. Our own code aligns each cell with the perfect one by its far atoms' core levels, and takes out the potential of a charged defect's images, as Kumagai and Oba's point charges (Phys. Rev. B 89, 195205) in the crystal's calculated static permittivity. Bader charges are from critic2, with the smooth valence density summed in the whole density's basins, so they can differ from all-electron ones. The warm-ups start from neutral atoms' density, which in a charged cell draws a harmless warning from VASP's mixer (BRMIX).", "definitions": "A positive shift is to a higher binding energy. It's that between two peaks of one sample, with one Fermi level, in the limit of few defects. A defect that moves the Fermi level also moves all the peaks together, which isn't counted. A charged defect's own potential is counted, with no screening by free carriers or by a nearby defect of the other sign. The initial-state part is from the Kohn–Sham core level in the ground state, and the screening part is the rest, which is negative where the electrons screen the hole better than at the reference. The final state is the one that an SCF with a closed shell reached, and there are no satellites, widths or intensities. Few atoms lie beside a dilute defect, so a shift doesn't show that its peak could be seen. A small v is a vacancy.", "lab_check": "This method missed its lab check, whose mark was a mean miss of 25%. On 36 shifts of a host's atom with one or two known bonds changed, r²SCAN's mean miss was 0.63 eV, or 56% of the measured shifts' mean size (59% in HSE06 and 52% in PBEsol). Of the 34 that were measured at 0.3 eV or more, it gave 33 the right sign and 1 almost no shift, but it gave the smaller shift of Si–H in silicon the wrong sign. All are lines of O, C, Si, Ge or As, so no metal's line was checked, and none was measured at a lone defect in a bulk crystal. They are of the same bond at a surface, at an interface or in a film, where its strain, screening and charge differ. Our shift was too large in 13 of the 14 where our defect was charged (mostly O–H), and too small in 15 of the 22 where it was neutral. On 6 shifts between two forms of a guest, mostly in heavily doped or implanted samples, r²SCAN's mean miss was 2.55 eV (89%), with every sign right. Most of that miss is from two shifts in SiO₂ between forms of opposite charge, which it made about 2.5 times too large.", "known_error": "In our tests in r²SCAN, a cell about twice as large moved 35 shifts at 16 charged defects by a mean 0.02 eV (1.5% of their mean size) and at most 0.08, and 12 shifts at 6 neutral ones by a mean 0.04 eV (6%) and at most 0.15, at a deep defect in silicon. A cutoff of 600 eV with harder PAW files for the light elements moved 20 shifts by a mean 0.01 eV (0.7%). Like atoms' core levels in the perfect cells differ by up to 0.04 eV, and mostly by under 0.01, so a shift of under 0.1 eV means little. Searching 61 defects again, with three times the random moves, found a lower state at 7 of their 183 stable charges (4%).", "lines": [{"line": "Cu 2p", "atom": "Cu1", "which": "the defect's own Cu", "neighbours_in_r²SCAN": "4 O at 1.82 to 1.84 Å and 2 Hf at 2.58 Å", "Bader_charge_in_r²SCAN_e": 1.12, "against": "the line of Cu_Hf(-3) in the same crystal", "no_value": {"r²SCAN": "With the core hole, the far atoms feel about half of the usual charge or less, by a rough test of ours. So unless a filled defect level is only polarised, the valence band may have given the defect much of an electron, leaving a hole spread over the cell, whose energy this cell can't give."}}, {"line": "Sr 3d", "atom": "Sr2", "which": "the defect's own Sr", "neighbours_in_r²SCAN": "7 O at 2.27 to 2.49 Å", "Bader_charge_in_r²SCAN_e": 1.59, "against": "the line of Sr_Hf(-2) in the same crystal", "shift_eV": {"r²SCAN": 0.77, "HSE06": 0.82, "PBEsol": 0.73}, "agreement_between_methods": "The three methods agree on the sign. They span 0.09 eV, or 12% of their mean size.", "parts_in_r²SCAN_eV": {"initial_state": 0.76, "screening": 0.01}, "alignment_and_images_included_in_r²SCAN_eV": 0.64, "reference_sites_in_r²SCAN": [{"neighbours": "7 O at 2.27 to 2.46 Å", "Bader_charge_e": 1.58}]}, {"line": "O 1s", "atom": "O4", "which": "the O whose bonds the defect changes most, or one of several such, which is on or near a site of its own, 1.8 Å from the nearest part of the defect", "neighbours_in_r²SCAN": "1 Cu at 1.83 Å, 2 Hf at 2.07 to 2.25 Å and 1 Sr at 2.37 Å", "Bader_charge_in_r²SCAN_e": -1.15, "against": "the line of O on the same kind of site in the perfect crystal", "note": "With the hole the far atoms feel only part of the charge that they do of a hole in the perfect crystal (70% in PBEsol). So some charge may have fallen towards that hole, or another final state may lie close by, and this shift is less sure.", "shift_eV": {"r²SCAN": 0.57, "HSE06": 0.73, "PBEsol": 0.53}, "shift_from_the_mean_line_of_all_its_sites_eV": {"r²SCAN": 0.33, "HSE06": 0.47, "PBEsol": 0.29}, "agreement_between_methods": "The three methods agree on the sign. They span 0.20 eV, or 33% of their mean size.", "parts_in_r²SCAN_eV": {"initial_state": 1.08, "screening": -0.51}, "alignment_and_images_included_in_r²SCAN_eV": 0.22, "reference_sites_in_r²SCAN": [{"share": 0.5, "neighbours": "4 Hf at 2.14 to 2.25 Å", "Bader_charge_e": -1.36, "shift_from_the_mean_eV": 0.24}, {"is_this_atom's": true, "share": 0.5, "neighbours": "3 Hf at 2.04 to 2.14 Å", "Bader_charge_e": -1.3, "shift_from_the_mean_eV": -0.24}]}], "structure_in_r²SCAN": {"shape": "One Cu lies between the sites, with 4 O at 1.82 to 1.84 Å and 2 Hf at 2.58 Å. One Sr lies on a 7-fold site of Hf, with 7 O at 2.27 to 2.49 Å. Those two atoms are 3.09 Å apart.", "largest_force_eV_per_Å": 0.03, "triplet_above_the_closed_shell_at_this_structure_and_k_point_eV": 1.25, "nearest_and_most_shifted_atoms": {"columns": "atom, x, y and z (Å from the defect's middle), Bader charge (e), and initial-state shift (eV; Cu 2p, Hf 4f, O 1s and Sr 3d) from its own site in the perfect crystal, or for one of the defect's own atoms from its reference", "rows": ["Cu1 -0.635 1.288 -0.572 +1.12 +8.24", "Sr2 0.635 -1.288 0.572 +1.59 +0.76", "O3 -0.247 -0.262 -1.445 -1.15 +1.19", "O4 -0.697 0.589 1.116 -1.15 +1.08", "O5 -1.106 2.875 0.220 -1.17 +1.60", "O6 -0.618 2.073 -2.238 -1.18 +1.57", "O7 -1.359 -2.287 0.151 -1.28 -0.42", "O8 1.410 -2.793 2.116 -1.34 -0.32", "O9 1.864 -2.853 -0.747 -1.34 -0.21", "O10 1.795 0.005 2.262 -1.35 -0.21", "O11 2.356 0.044 -0.633 -1.35 -0.14", "Hf12 -2.581 1.452 1.109 +2.60 +0.27", "Hf13 1.326 0.978 -2.227 +2.60 +0.26", "O14 1.670 2.485 -0.703 -1.36 +0.27", "O15 -2.992 -0.008 -0.438 -1.36 +0.28", "Hf16 -1.922 3.690 -1.663 +2.65 +0.44", "O17 2.166 2.534 -3.329 -1.34 +0.49", "O18 -3.412 -0.104 2.193 -1.34 +0.52"]}, "references": {"Cu_Hf(-3)": "One Cu lies 0.73 Å from a 7-fold site of Hf, with 4 O at 1.96 to 2.48 Å.", "Sr_Hf(-2)": "One Sr lies on a 7-fold site of Hf, with 7 O at 2.27 to 2.46 Å."}, "primitive_cell_Å": ["5.1136 0.0000 -0.0068", "0.0000 5.1816 0.0000", "-0.8647 0.0000 5.2237"], "supercell_matrix": [[-1, 2, -1], [1, 2, 1], [2, -1, -1]], "nearest_image_Å": 12.4}, "run_times": ["r²SCAN relaxation in VASP, with core levels and a triplet's single point, 3 runs (144 to 145 atoms): 760 to 3,014 s each on 16 vCPUs (AMD EPYC, Intel Xeon).", "r²SCAN relaxation of the perfect cell in VASP, with core levels (144 atoms): 401 s on 16 vCPUs (AMD EPYC).", "r²SCAN single point in VASP, and its Bader charges in critic2, 4 runs (144 to 145 atoms): 402 to 543 s each on 16 vCPUs (AMD EPYC).", "r²SCAN single points without a core hole and with each, in VASP, from a semilocal warm-up, 4 runs (144 to 145 atoms): 464 to 1,591 s each on 16 vCPUs (AMD EPYC, Intel Xeon).", "HSE06 single point without a core hole, in VASP, from a semilocal warm-up, 3 runs (144 to 145 atoms): 1,545 to 2,542 s each on 16 vCPUs (AMD EPYC).", "HSE06 single point with a core hole, in VASP, from a semilocal warm-up, 5 runs (144 to 145 atoms): 1,078 to 2,759 s each on 16 vCPUs (AMD EPYC, Intel Xeon).", "PBEsol single points without a core hole and with each, in VASP, from a semilocal warm-up, 3 runs (144 to 145 atoms): 318 to 1,052 s each on 16 vCPUs (AMD EPYC, Intel Xeon).", "PBEsol single point without a core hole, in VASP, from a semilocal warm-up (144 atoms): 178 s on 16 vCPUs (AMD EPYC)."]}